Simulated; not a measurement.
{"formula": "Y3Zn", "space_group": "Immm", "property": "electric field gradients and quadrupole couplings", "method": {"name": "r²SCAN", "program": "dft", "known_error": "In our tests on 74 crystals, 83 quadrupole couplings of various elements lay typically 10% from the measured ones, and within 25% four times in five, though small ones can be far off."}, "notes": ["The gradients are for atoms at rest. Vzz is the tensor's principal value of largest size. A coupling is the size of eQVzz/h, for the isotope's tabulated quadrupole moment Q (Stone, IAEA, INDC(NDS)-0833, 2021). A site's number counts its element's sites in the structure's order."], "caution": "Some of these results are doubtful; see the notes after them.", "structure": {"cell": {"a": 3.703, "b": 5.252, "c": 11.425}, "sites": [["Y", "2a", 0, 0, 0], ["Y", "4j", 0.5, 0, 0.2911], ["Zn", "2c", 0.5, 0.5, 0]], "relaxed_in": "r²SCAN", "starting_structure": "a calculated one from the Alexandria database"}, "values": {"sites": {"Y1": {"Vzz_1e21_V_per_m2": -4.76, "asymmetry": 0.55}, "Y2": {"Vzz_1e21_V_per_m2": 10.1, "asymmetry": 0.24}, "Zn": {"Vzz_1e21_V_per_m2": 1.0, "asymmetry": 0.61, "Vzz_axis": "along c", "isotope": "67Zn", "quadrupole_coupling_size_MHz": 2.95, "highest_NQR_line_MHz": 0.833}}}, "ground_state": {"method": "r²SCAN", "program": "dft", "energy_above_hull_meV_per_atom": 47, "magnetic_order": "none"}, "notes_on_the_results": {"notes": ["At Y1 and Y2, a coarser mesh of k-points may change the gradient by up to a quarter, or by 0.04 × 10²¹ V/m² where it is small."]}, "run_times": {"this_property": ["r²SCAN single point with electric field gradients, 2 runs (4 atoms): 13 s (3,888 k-points) and 20 s (9,000 k-points) on 16 vCPUs."]}}